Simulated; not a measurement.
{"material": "amorphous SiO₂/largely crystalline HfO₂ with an oxide layer of 75% Po and 25% Ta", "family": "dipole layers between amorphous silica and largely crystalline hafnia", "design": {"dopant": "Po", "codopant": "Ta", "share": 25}, "added_cations_1e14_per_cm2": {"Po": 5.44, "Ta": 1.81}, "method": "Learned potentials made this structure. NEP89 quenched the two films, and PET-MAD relaxed them, and then, with every mass set to 25 u, melted the middle of the stack at 5000 K, held it at 3200 K for 4.5 ps, cooled it to 1400 K in 9 ps and then to 100 K, and relaxed it. r²SCAN at 500 eV (PAW, Γ point, dipole correction) then relaxed it for up to 12 steps, towards 0.12 eV/Å. Atoms tagged 0 stayed where the potentials put them, and those tagged 2 moved as one body. The undoped stacks' and crystalline oxides' values were calculated beforehand in the DFT code, with the same PAW files. A threshold shift is the vacuum step of a blank, which is the same stack with a layer of HfO₂, less this stack's.", "check_against_measurements": "This method missed its check: for six elements, differences between mean shifts were 0.32 V off, where 0.25 was allowed and predicting no change gives 0.44. That supports a large change's direction, and not its size. The other quantities are unchecked. No measured shift was compared for Po.", "limits": "There is no silicon channel, gate metal or fixed charge, and the layer was put at the interface by hand. The potentials have no explicit long-range electrostatics. PET-MAD's energies favour large dipoles more than r²SCAN's do, so it probably exaggerates differences between layers. The slab's free faces can set its gap. The melt's height is fixed by an assumed volume for each oxide, which the added thickness mostly repeats.", "note": "This is one small glass. Its step scatters from glass to glass by 0.6 to 1.2 V, depending on the layer, so only the mean of many is a prediction. A state's shares are as the DFT code divides it among the atoms, and another division would give other shares.", "zero_of_the_shifts": "The blank only adds HfO₂ to HfO₂, which should shift nothing, yet its vacuum step lies 0.26 ± 0.05 V from that of the stack with no layer, for an unknown cause. So the zero of these shifts is unsure by about that much, and those from the blank were mostly more negative than the measured ones.", "threshold_shift_of_all_cells_V": {"mean": -0.857, "standard_error": 0.063, "cells": 126, "mean_from_the_stack_with_no_layer": -0.587}, "r2SCAN": {"vacuum_step_hafnia_less_silica_eV": -0.475, "slab_gap_eV": 3.138, "highest_filled_state_shares": {"O": 0.95, "Si": 0.0, "Hf": 0.05, "Po": 0.01, "Ta": 0.0}, "lowest_empty_state_shares": {"O": 0.48, "Si": 0.01, "Hf": 0.06, "Po": 0.44, "Ta": 0.01}, "threshold_shift_V": -0.943, "largest_force_left_eV_per_angstrom": 0.114, "dopants": {"Po": {"effective_coordination_number": 4.17, "oxygen_bond_angstrom": 2.116, "share_of_its_oxygens_on_Si": 0.23, "share_of_its_oxygens_on_Hf": 0.62}, "Ta": {"effective_coordination_number": 5.1, "oxygen_bond_angstrom": 1.944, "share_of_its_oxygens_on_Si": 0.55, "share_of_its_oxygens_on_Hf": 0.18}}, "Si_O_Si_bridges": 42, "oxygens_on_one_Si": 12, "O_O_bonds": 0}, "structure_from_the_learned_potentials": {"cell_angstrom": [10.5, 10.5, 30.0], "elements": "O O O O O O Si O O O O O Si Si O O Si O O Si O O Si Si O O O Si O Si Si O O O O O Si O O O Si O O Si Si Si O Si Si Si Si Si O O Si Si O O O O O Si O O Si O O O O O O O Hf O Hf Hf O Hf Hf Hf O Hf O O O O O O O Hf Hf O Hf Hf O O O O Hf O O O Hf O O O O Hf O O O O O Hf O O O Hf Hf Hf O Hf O O O Hf Hf O O O O O O O O O O Hf Hf O O O Hf O O O O O Po O Ta Po O O O O Po Ta O O O Po O O O Po Po O O", "tags": "1101110100001111010000111111010101100110101000101111100111111001100000012111212122221221212121112122112121121112211121111222212211221222212111221111111111111111111111111", "positions_angstrom": [[0.582, 1.04, 13.76], [5.214, 7.641, 13.055], [5.738, 10.232, 6.452], [3.573, 1.404, 14.97], [1.362, 4.365, 10.943], [5.05, 9.423, 10.852], [6.43, 6.566, 7.68], [3.406, 3.049, 12.068], [1.25, 0.537, 7.565], [0.655, 1.933, 5.444], [3.642, 8.702, 6.89], [6.142, 5.999, 9.202], [3.8, 10.322, 14.716], [5.164, 4.994, 10.069], [10.031, 1.368, 9.262], [8.969, 6.166, 14.201], [0.728, 7.141, 8.081], [2.108, 2.144, 9.751], [9.621, 7.134, 5.534], [8.644, 1.46, 8.419], [10.139, 5.967, 7.838], [3.02, 0.403, 5.772], [2.684, 3.446, 10.618], [7.05, 1.307, 13.086], [6.755, 10.197, 13.188], [7.346, 1.644, 11.543], [9.181, 9.78, 13.464], [0.35, 4.731, 12.16], [0.461, 9.756, 5.339], [7.8, 8.965, 13.448], [0.999, 1.764, 8.601], [3.74, 4.266, 9.635], [2.16, 6.698, 7.428], [1.258, 7.546, 9.603], [6.074, 3.788, 10.62], [4.944, 6.432, 6.965], [1.363, 0.512, 5.948], [7.483, 2.358, 9.113], [4.731, 4.997, 13.767], [7.773, 0.113, 8.193], [4.235, 0.035, 9.9], [8.379, 9.39, 6.022], [5.943, 6.853, 16.68], [7.14, 9.61, 7.079], [4.124, 10.233, 6.829], [3.674, 7.267, 7.6], [2.483, 9.51, 15.25], [10.28, 2.947, 6.429], [2.705, 8.123, 10.1], [8.437, 6.291, 12.664], [5.424, 6.034, 12.74], [6.454, 2.255, 10.357], [9.523, 5.577, 11.682], [0.056, 8.493, 7.485], [9.87, 8.713, 6.032], [4.362, 8.738, 12.186], [2.743, 9.777, 10.015], [3.023, 7.916, 11.678], [5.05, 1.402, 10.295], [7.267, 4.664, 15.769], [6.811, 6.711, 19.212], [9.252, 5.818, 6.482], [8.962, 2.128, 6.967], [4.714, 5.876, 11.326], [9.933, 2.208, 13.937], [9.746, 4.379, 5.838], [3.961, 7.389, 9.196], [6.796, 8.162, 7.743], [7.65, 5.815, 6.887], [4.055, 0.388, 8.323], [0.745, 3.134, 7.745], [3.9, 9.981, 13.126], [5.192, 6.654, 23.131], [1.729, 4.14, 20.308], [3.388, 2.258, 17.161], [6.928, 8.292, 20.495], [5.191, 2.77, 24.604], [3.413, 8.09, 20.427], [3.441, 4.066, 24.234], [5.268, 0.324, 19.21], [1.692, 2.77, 24.607], [6.943, 9.317, 24.232], [10.442, 0.287, 22.846], [6.941, 2.816, 22.65], [1.778, 9.177, 19.782], [5.194, 8.022, 24.602], [5.191, 10.462, 24.656], [8.367, 1.793, 13.902], [3.44, 2.815, 22.649], [1.848, 5.116, 18.504], [3.442, 9.316, 24.232], [6.584, 4.068, 18.506], [6.939, 4.066, 24.234], [0.03, 2.898, 20.555], [5.182, 1.589, 20.963], [1.569, 0.945, 17.099], [3.442, 0.288, 22.842], [8.654, 1.622, 21.013], [8.69, 6.652, 23.132], [10.445, 8.066, 22.646], [1.728, 3.578, 17.057], [8.663, 4.096, 20.602], [10.442, 9.314, 24.233], [1.709, 1.763, 21.121], [3.443, 5.538, 22.845], [8.806, 6.866, 20.868], [3.422, 1.413, 19.041], [1.691, 6.652, 23.13], [7.413, 8.19, 14.798], [10.16, 2.871, 15.399], [8.77, 9.341, 20.723], [8.692, 8.021, 24.603], [8.691, 10.463, 24.661], [6.928, 2.963, 20.56], [2.035, 6.166, 16.576], [4.168, 9.072, 18.322], [10.442, 2.814, 22.652], [8.647, 0.345, 19.261], [0.062, 8.178, 20.462], [3.38, 2.82, 20.511], [3.698, 3.956, 18.602], [5.193, 1.403, 23.131], [3.443, 8.065, 22.647], [1.691, 5.212, 24.657], [5.191, 5.212, 24.659], [5.165, 5.485, 19.336], [1.692, 1.402, 23.134], [8.693, 2.771, 24.607], [6.973, 5.59, 12.684], [5.762, 2.166, 13.593], [8.688, 5.212, 24.66], [6.94, 5.538, 22.844], [3.406, 6.537, 18.947], [6.945, 8.066, 22.646], [1.691, 8.02, 24.601], [6.944, 0.29, 22.844], [1.692, 10.461, 24.659], [10.465, 2.244, 17.351], [10.441, 4.066, 24.236], [0.288, 6.55, 19.099], [5.087, 6.81, 20.972], [6.948, 1.587, 19.133], [8.694, 1.403, 23.135], [10.439, 5.538, 22.846], [8.96, 6.694, 16.963], [5.185, 1.292, 17.314], [4.75, 3.432, 15.98], [6.954, 9.606, 18.944], [1.234, 9.421, 17.516], [8.793, 1.24, 17.33], [4.108, 3.194, 13.912], [6.649, 2.874, 16.749], [10.013, 9.298, 18.584], [10.322, 3.956, 18.55], [4.99, 9.577, 15.554], [5.08, 9.35, 20.686], [4.254, 7.949, 16.615], [7.697, 6.493, 15.712], [1.739, 7.068, 21.121], [10.405, 9.35, 15.844], [2.434, 3.737, 14.579], [0.973, 4.986, 15.264], [10.466, 1.432, 19.238], [5.194, 4.125, 20.764], [8.093, 7.84, 12.278], [8.832, 5.653, 19.092], [0.614, 9.513, 13.973], [10.298, 3.344, 12.832], [1.14, 5.657, 13.255]]}, "structure_after_r2SCAN": {"cell_angstrom": [10.5, 10.5, 30.0], "elements": "O O O O O O Si O O O O O Si Si O O Si O O Si O O Si Si O O O Si O Si Si O O O O O Si O O O Si O O Si Si Si O Si Si Si Si Si O O Si Si O O O O O Si O O Si O O O O O O O Hf O Hf Hf O Hf Hf Hf O Hf O O O O O O O Hf Hf O Hf Hf O O O O Hf O O O Hf O O O O Hf O O O O O Hf O O O Hf Hf Hf O Hf O O O Hf Hf O O O O O O O O O O Hf Hf O O O Hf O O O O O Po O Ta Po O O O O Po Ta O O O Po O O O Po Po O O", "tags": "1101110100001111010000111111010101100110101000101111100111111001100000012111212122221221212121112122112121121112211121111222212211221222212111221111111111111111111111111", "positions_angstrom": [[0.659, 1.194, 13.802], [5.26, 7.68, 13.039], [5.738, 10.232, 6.452], [3.674, 1.447, 14.933], [1.429, 4.439, 10.952], [5.088, 9.421, 10.826], [6.43, 6.566, 7.68], [3.456, 3.087, 12.068], [1.25, 0.537, 7.565], [0.655, 1.933, 5.444], [3.642, 8.702, 6.89], [6.142, 5.999, 9.202], [3.927, 10.365, 14.698], [5.182, 4.991, 10.079], [10.032, 1.364, 9.258], [9.053, 6.237, 14.173], [0.728, 7.141, 8.081], [2.097, 2.172, 9.765], [9.621, 7.134, 5.534], [8.644, 1.46, 8.419], [10.139, 5.967, 7.838], [3.02, 0.403, 5.772], [2.712, 3.467, 10.636], [7.149, 1.383, 13.081], [6.873, 10.281, 13.233], [7.409, 1.666, 11.521], [9.304, 9.812, 13.526], [0.44, 4.872, 12.166], [0.461, 9.756, 5.339], [7.902, 9.038, 13.492], [0.999, 1.764, 8.601], [3.766, 4.27, 9.631], [2.16, 6.698, 7.428], [1.264, 7.562, 9.602], [6.096, 3.794, 10.638], [4.944, 6.432, 6.965], [1.363, 0.512, 5.948], [7.488, 2.372, 9.095], [4.846, 5.055, 13.77], [7.773, 0.113, 8.193], [4.264, 0.039, 9.895], [8.379, 9.39, 6.022], [6.079, 6.896, 16.705], [7.14, 9.61, 7.079], [4.124, 10.233, 6.829], [3.674, 7.267, 7.6], [2.65, 9.53, 15.283], [10.28, 2.947, 6.429], [2.716, 8.134, 10.1], [8.517, 6.396, 12.643], [5.502, 6.081, 12.715], [6.481, 2.266, 10.355], [9.627, 5.722, 11.659], [0.056, 8.493, 7.485], [9.87, 8.713, 6.032], [4.395, 8.76, 12.168], [2.77, 9.79, 10.016], [3.046, 7.942, 11.679], [5.084, 1.401, 10.288], [7.452, 4.69, 15.782], [6.98, 6.753, 19.202], [9.252, 5.818, 6.482], [8.962, 2.128, 6.967], [4.749, 5.893, 11.326], [10.016, 2.363, 13.957], [9.746, 4.379, 5.838], [3.961, 7.389, 9.196], [6.796, 8.162, 7.743], [7.65, 5.815, 6.887], [4.055, 0.388, 8.323], [0.745, 3.134, 7.745], [3.954, 10.017, 13.1], [5.343, 6.69, 23.123], [1.872, 4.194, 20.266], [3.536, 2.36, 17.151], [7.076, 8.333, 20.489], [5.342, 2.806, 24.596], [3.554, 8.118, 20.456], [3.592, 4.102, 24.226], [5.4, 0.37, 19.194], [1.843, 2.807, 24.599], [7.094, 9.354, 24.224], [10.593, 0.324, 22.838], [7.092, 2.853, 22.642], [1.941, 9.234, 19.777], [5.345, 8.059, 24.594], [5.342, 10.499, 24.648], [8.465, 1.894, 13.888], [3.591, 2.852, 22.642], [1.992, 5.229, 18.489], [3.593, 9.353, 24.224], [6.77, 4.106, 18.492], [7.09, 4.103, 24.226], [0.177, 2.949, 20.553], [5.313, 1.635, 20.954], [1.706, 1.024, 17.093], [3.593, 0.325, 22.835], [8.809, 1.666, 20.996], [8.841, 6.689, 23.124], [10.596, 8.103, 22.638], [1.866, 3.66, 17.048], [8.801, 4.156, 20.582], [10.593, 9.35, 24.225], [1.855, 1.82, 21.095], [3.594, 5.575, 22.837], [8.959, 6.93, 20.862], [3.577, 1.489, 19.018], [1.842, 6.689, 23.122], [7.486, 8.228, 14.811], [10.229, 3.034, 15.418], [8.901, 9.413, 20.723], [8.843, 8.058, 24.595], [8.842, 10.5, 24.653], [7.074, 3.014, 20.57], [2.098, 6.274, 16.566], [4.289, 9.162, 18.203], [10.594, 2.85, 22.644], [8.774, 0.401, 19.272], [0.203, 8.223, 20.468], [3.526, 2.873, 20.509], [3.86, 4.035, 18.57], [5.344, 1.44, 23.124], [3.594, 8.102, 22.64], [1.842, 5.248, 24.65], [5.342, 5.249, 24.651], [5.324, 5.538, 19.31], [1.843, 1.439, 23.126], [8.844, 2.808, 24.599], [7.059, 5.678, 12.613], [5.864, 2.244, 13.573], [8.839, 5.248, 24.652], [7.091, 5.575, 22.837], [3.565, 6.605, 18.934], [7.096, 8.103, 22.639], [1.842, 8.057, 24.593], [7.095, 0.327, 22.836], [1.844, 10.498, 24.652], [10.614, 2.356, 17.351], [10.592, 4.103, 24.228], [0.428, 6.622, 19.085], [5.236, 6.855, 20.954], [7.064, 1.625, 19.151], [8.845, 1.44, 23.127], [10.59, 5.575, 22.838], [9.104, 6.711, 16.969], [5.344, 1.364, 17.283], [4.86, 3.482, 15.933], [7.101, 9.649, 18.925], [1.399, 9.51, 17.564], [8.839, 1.496, 17.318], [4.206, 3.254, 13.933], [6.823, 2.882, 16.77], [10.162, 9.388, 18.581], [10.443, 4.042, 18.529], [5.164, 9.649, 15.486], [5.214, 9.392, 20.64], [4.43, 8.033, 16.529], [7.823, 6.525, 15.735], [1.878, 7.108, 21.108], [10.555, 9.49, 15.887], [2.519, 3.825, 14.56], [1.079, 5.073, 15.241], [10.592, 1.499, 19.2], [5.35, 4.182, 20.742], [8.155, 7.946, 12.284], [8.974, 5.701, 19.088], [0.726, 9.689, 14.036], [10.362, 3.506, 12.862], [1.232, 5.788, 13.264]]}, "run_times": ["melt and quench of 2 cells with the learned potential PET-MAD, 64 runs (169 atoms): 2,143 to 4,948 s each on 4 vCPUs (AMD EPYC, Intel Xeon).", "r²SCAN relaxation, 128 runs (169 atoms): 543 to 2,041 s each on 16 vCPUs (AMD EPYC, Intel Xeon).", "HSE06 single point, 4 runs (169 atoms): 779 to 1,603 s each on 16 vCPUs (AMD EPYC)."]}